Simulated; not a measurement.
{"formula": "Sr2Rh3Sn", "space_group": "R-3m", "property": "Bader charges", "method": {"name": "r²SCAN, with Bader's analysis of the density", "program": "our DFT code", "known_error": "In our tests on over 100 crystals, our DFT code's and VASP's mean charges of an element differed by 0.01 e in the median, and by about 0.3 e at most, in perchlorates, where our DFT code's match a calculation with all the electrons."}, "notes": ["A Bader charge is not an oxidation state: in a salt it's usually smaller, and in an alloy it also counts how the atoms share the space.", "Our own script averages the atoms' charges, and gives any maximum of the density on a bond between two like atoms of a non-metal or metalloid to those atoms.", "Electrons between the atoms, as in an electride, count as an atom's unless the density has a maximum there.", "The values leave out spin–orbit coupling."], "structure": {"cell": {"a": 5.792, "c": 12.745}, "sites": [["Sr", "6c", 0, 0, 0.3732], ["Rh", "9d", 0.5, 0, 0.5], ["Sn", "3a", 0, 0, 0]], "relaxed_in": "r²SCAN", "starting_structure": "a calculated one from the Open Quantum Materials Database"}, "values": {"mean_charges_e": {"Sr": 1.28, "Rh": -0.86, "Sn": 0.03}, "mean_basin_volumes_Å3": {"Sr": 17.4, "Rh": 22.5, "Sn": 21.1}}, "ground_state": {"method": "r²SCAN", "program": "our DFT code", "energy_above_hull_meV_per_atom": 0, "magnetic_order": "none"}, "run_times": {"this_property": ["Our DFT code, r²SCAN single point with Bader charges (6 atoms, 9×9×9 k-mesh): 15 s on 4 vCPUs (AMD EPYC)."]}}